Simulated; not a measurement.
{"molecule": "SnH2(PMe3)", "what": "The cross section and rate for the ionisation of dihydrido(trimethylphosphine)tin by electrons, with its polarisability, in the gas", "formula": "C3H11PSn", "ligands": {"PMe3": "trimethylphosphine"}, "about": "Each species is calculated as one molecule in vacuum, in its lowest form found. Molecules are chosen to fill series, and some have never been made.", "series": ["The ions of MH2(PMe3), in the gas", "The ions of SnH2L (L neutral), in the gas"], "method": {"structure": "The lowest form found of the neutral, a singlet, from starts that the learned potential OrbMol-v2 proposed. It was relaxed in ωB97X-D3(BJ), in PySCF.", "cross_section": "The binary-encounter-Bethe (BEB) model of Kim and Rudd (Phys. Rev. A 50, 3954), a formula with no fitted constant, on the binding and kinetic energies of Hartree–Fock orbitals from PySCF 2.15.1. Those are in def2-TZVP. The level with the largest share (94%) of the orbital that ωB97X-D3(BJ)'s ion lacks is moved to ωB97M-V's vertical ionisation energy, as is any that lies above that, and the others keep Hartree–Fock's energies, which are often too deep. The rates depend strongly on those levels, so they're rougher than the peak. It's the total over all the ions that a collision gives, but leaves out excitation followed by autoionisation. Orbitals of like energies are listed together. Atoms beyond Ne have that basis uncontracted, and SBKJC core potentials, after Huo and Kim (Chem. Phys. Lett. 319, 576). Ionisation from those cores is left out.", "on_G₀W₀'s_levels": "The same sum, on ωB97X-D3(BJ)'s orbitals in that basis, with their binding energies from PySCF's G₀W₀ (density-fitted, by analytic continuation), and with no level moved. Each estimates a band of the photoelectron spectrum, without spin–orbit coupling, though beyond about 20 eV a real band often breaks up into satellites. Levels that DFT puts deeper than 40 eV only keep DFT's energies, and are marked so. A level's make-up is Löwdin's, in the free atoms' orbitals.", "dipole_and_polarisability": "ωB97M-V without its VV10 term, in PySCF, with all electrons in x2c-TZVPPall and diffuse functions. The polarisability is the electronic part alone, from the dipole in small static fields."}, "checks_against_measurements": ["On 13 measured peak cross sections of main-group molecules (etchants, CO2 and halides of Si, Ga, Ge and Sn), BEB on Hartree–Fock's levels is off by a mean of 1.54 Å² (20.6%), and it misses the limits that were set beforehand (20% in values, 50% in their differences, and 85% of those with the right sign). Its mean signed error is -9.8%, and its largest is 3.71 Å². Its differences between related molecules are 38% off, and 10 of the 11 that are clearly not zero have the right sign. On those 13, BEB on G₀W₀'s levels is off by 22.7%, and misses the limits too. On 7 more (alcohols, oxides of nitrogen and C2H2), which are too few to judge, the two are off by 12.5% and 20.6%, or 16.1% and 19.5% with a rough value for SiMe4.", "The rates, and the cross sections away from the peak, aren't checked.", "On 240 measured photoelectron bands up to 20 eV, of 50 small closed-shell molecules with no metal (matched in order), G₀W₀ is off by a mean of 0.24 eV (1.6%) and at most 1.0 eV, which passes the limit of 3% that was set beforehand. On 58 measured first bands of closed shells, many with heavy atoms, G₀W₀ is off by a mean of 0.15 eV (1.3%) and at most 0.5 eV, which passes the limit of 3% that was set beforehand. Radicals' aren't checked.", "On 16 measured polarisabilities (of hydrides, halides, three metallocenes and OsO4), ωB97M-V is off by a mean of 0.31 Å³ (3.6%), which passes the limit of 6% that was set beforehand, as do its trends. It had no case like this one, so this counts as unchecked."], "vertical_ionisation_energy_eV": {"ωB97M-V": 7.38, "PBE0-D3(BJ)": 7.29, "r²SCAN-D4": 7.29, "B2GP-PLYP-D3(BJ)": 7.38, "CCSD(T)": 7.43}, "Hartree–Fock_orbitals_[binding_eV,kinetic_eV,electrons]": [[7.3, 9.7, 2, "moved to the ionisation energy"], [10.3, 12.3, 2], [10.3, 18.0, 2], [13.6, 29.0, 4], [15.4, 27.6, 2], [15.7, 17.3, 2], [15.9, 23.4, 2], [15.9, 26.3, 2], [16.7, 24.1, 4], [17.4, 19.1, 2], [20.7, 20.9, 2], [26.3, 33.6, 4], [28.9, 24.5, 2], [306.1, 435.9, 6]], "BEB_cross_section_Å²": {"8 eV": 0.317, "10 eV": 1.32, "12 eV": 2.76, "15 eV": 4.82, "20 eV": 8.69, "30 eV": 13.9, "50 eV": 17.4, "70 eV": 17.5, "100 eV": 16.4, "200 eV": 12.3, "500 eV": 6.91, "1000 eV": 4.12}, "its_peak": {"eV": 62, "Å²": 17.6}, "BEB_rate_coefficient_for_Maxwellian_electrons_m³_per_s": {"kT = 2 eV": {"value": 1.5e-15, "with_the_methods'_highest_and_lowest_ionisation_energies": [1.5e-15, 1.6e-15]}, "kT = 3 eV": {"value": 8e-15, "with_the_methods'_highest_and_lowest_ionisation_energies": [7.9e-15, 8.3e-15]}, "kT = 5 eV": {"value": 3.7e-14, "with_the_methods'_highest_and_lowest_ionisation_energies": [3.7e-14, 3.8e-14]}, "kT = 10 eV": {"value": 1.5e-13, "with_the_methods'_highest_and_lowest_ionisation_energies": [1.5e-13, 1.5e-13]}}, "on_G₀W₀'s_levels": {"G₀W₀_levels_[binding_eV,kinetic_eV,electrons,make-up]": [[7.4, 10.4, 2, "57% Sn 5p, 25% Sn 5s"], [9.7, 12.3, 2, "62% H 1s, 34% Sn 5p"], [9.8, 18.7, 2, "38% P 3p, 24% H 1s"], [12.7, 29.6, 4, "61% C 2p"], [14.4, 28.3, 2, "59% C 2p, 39% H 1s"], [14.6, 16.9, 2, "36% H 1s, 31% Sn 5s"], [14.9, 26.3, 4, "58% C 2p, 36% H 1s"], [15.6, 24.3, 4, "58% C 2p, 30% H 1s"], [16.0, 18.0, 2, "40% C 2p, 26% H 1s"], [18.6, 21.6, 2, "34% C 2p, 25% P 3s"], [23.2, 34.5, 4, "52% C 2s, 35% H 1s"], [25.1, 24.0, 2, "40% C 2s, 25% P 3s"], [280.2, 435.5, 6, "99% C 1s", "DFT's"]], "BEB_cross_section_Å²": {"8 eV": 0.295, "10 eV": 1.37, "12 eV": 3.0, "15 eV": 5.37, "20 eV": 9.97, "30 eV": 15.7, "50 eV": 19.3, "70 eV": 19.3, "100 eV": 17.9, "200 eV": 13.4, "500 eV": 7.47, "1000 eV": 4.44}, "its_peak": {"eV": 60, "Å²": 19.5}, "BEB_rate_coefficient_for_Maxwellian_electrons_m³_per_s": {"kT = 2 eV": 1.6e-15, "kT = 3 eV": 8.8e-15, "kT = 5 eV": 4.2e-14, "kT = 10 eV": 1.7e-13}, "agreement": "Its first level, at 7.40 eV, is within 1% of ωB97M-V's vertical ionisation energy. Its peak is 10% above that on Hartree–Fock's levels, and its rate at kT = 3 eV is 10% above theirs."}, "in_ωB97M-V": {"dipole_moment_D": 5.34, "mean_polarisability_Å³": 18.0}, "atoms_in_ωB97X-D3(BJ)_Å": "Sn 0.000 0.000 0.000; H -0.978 -0.467 1.405; H -0.122 -1.618 -0.718; C -2.247 0.495 -2.904; P -2.314 0.309 -1.098; C -3.488 -1.048 -0.833; C -3.204 1.786 -0.529; H -1.626 1.367 -3.155; H -3.252 0.624 -3.336; H -1.776 -0.399 -3.337; H -3.641 -1.175 0.248; H -4.454 -0.855 -1.327; H -3.047 -1.976 -1.225; H -2.598 2.679 -0.743; H -4.185 1.884 -1.020; H -3.346 1.720 0.559", "run_times": ["ωB97X-D3(BJ) relaxations of a neutral species, with its vibrations, and its single points in four functionals and with spin–orbit coupling, and its ions at that structure, its Hartree–Fock orbitals and its dipole in small fields, in PySCF (16 atoms): 405 s on 8 vCPUs (Intel Xeon).", "ωB97X-D3(BJ) single points of a neutral and its cation, with the neutral's Hartree–Fock orbitals and G0W0 levels, in PySCF (16 atoms): 139 s on 4 vCPUs (Intel Xeon)."]}